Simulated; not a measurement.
{"formula": "Y5Mn2C7", "space_group": "Cmmm", "property": "magnetic moments under pressure", "method": {"name": "r²SCAN, from cells of slightly less and more volume with the shape and atoms relaxed, at 0 K", "program": "dft", "known_error": "In our tests of r²SCAN on three strongly magnetic metals, the net moment's fall with pressure was within 12% of the measured one in two of them, but three times too small in YFe₂, and in 29 crystals whose d ln m/d ln V was 1 or more, another meta-GGA found no magnetic order in half, and typically differed by a factor of two in the rest."}, "notes": ["The remaining notes are on the crystal's structure and ground state.", "r²SCAN can give a metal moments that are too large, or that the real one lacks, and can choose the wrong order."], "structure": {"cell": {"a": 7.86, "b": 14.459, "c": 3.496}, "sites": [["Y", "2a", 0, 0, 0], ["Y", "8q", 0.2073, 0.3669, 0.5], ["Mn", "4i", 0, 0.2104, 0], ["C", "2b", 0.5, 0, 0], ["C", "4e", 0.25, 0.25, 0], ["C", "4g", 0.3294, 0, 0], ["C", "4j", 0, 0.1256, 0.5]], "relaxed_in": "r²SCAN", "starting_structure": "a guess, made by putting other elements into a structure that a learned potential had relaxed, and scaling its cell"}, "values": {"log_moment_slope_with_log_volume": 1.81, "hydrostatic_bulk_modulus_GPa": 106}, "ground_state": {"method": "r²SCAN", "program": "dft", "energy_above_hull_meV_per_atom": 61, "magnetic_order": "antiferromagnetic"}, "notes_on_the_results": {"notes": ["With 2% less and more volume (steps of 0.02 in ln V), and the shape and atoms relaxed, in the same magnetic order, the pressure changes by +2.21 and −2.04 GPa, which is a bulk modulus of 106 GPa. Each 1% of volume changes a by 0.37%, b by 0.29% and c by 0.34%.", "The integral of the spin density's size, which is 0.52 μB per atom, changes by −3.76% when squeezed and by +3.48% when stretched, so d ln m/d ln V is 1.81."]}, "run_times": {"this_property": ["r²SCAN relaxation in a fixed cell, 6 runs (14 atoms, 440 k-points, spin-polarised): from 40 s (2 steps) to 81 s (4 steps) on 16 vCPUs, summing to 5.9 min."]}}